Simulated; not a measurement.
{"formula": "MnOF", "space_group": "Imma", "property": "effective masses", "method": {"name": "r²SCAN+U without spin–orbit coupling or phonons, as the bare bands' conductivity masses, averaged over each edge's carriers at 300 K", "program": "The DFT code and BoltzTraP2 26.3.1"}, "notes": ["A carrier's mass is the harmonic mean over directions.", "The distance to the next band is the least at one k-point, among the states within 0.1 eV of the edge.", "The moments are held in their order, which a real crystal may have lost at 300 K. Another order, even of nearly the same energy, can halve or double a heavy mass.", "Values are capped at 50 mₑ. A heavier mass is only rough, and the interpolation's noise can make it far too light.", "These masses can depend strongly on the U, and with the same U two codes differed by a quarter in one of our tests. Real carriers in such a crystal may hop as small polarons, which are left out.", "The remaining notes are on the crystal's structure and ground state.", "In our tests on oxides, the gap in r²SCAN with a U missed measured ones by 0.5 eV on average, and was about as often too wide as too narrow.", "r²SCAN+U can choose the wrong magnetic order, or give one to a crystal that really has none."], "caution": "Some of these results are doubtful; see the notes after them.", "values": {"electron_mass_mₑ": 0.91, "electron_masses_by_direction_mₑ": {"along a": 0.31, "along c": 12, "along b": "over 50"}, "electron_density_of_states_mass_mₑ": 3.8, "effective_density_of_conduction_states_at_300_K_per_cm3": 1.9e+20, "distance_to_the_next_conduction_band_of_its_spin_eV": 0.13, "hole_mass_mₑ": 3.3, "hole_masses_by_direction_mₑ": {"along a": 1.2, "along b": 29, "along c": "over 50"}, "hole_density_of_states_mass_mₑ": 16, "effective_density_of_valence_states_at_300_K_per_cm3": 1.6e+21, "distance_to_the_next_valence_band_of_its_spin_eV": 0.0}, "structure": {"cell": {"a": 3.757, "b": 4.312, "c": 9.229}, "sites": [["Mn", "4e", 0, 0.25, 0.1342], ["O", "4e", 0, 0.25, 0.3366], ["F", "4e", 0, 0.25, 0.9241]], "relaxed_in": "r²SCAN+U (U = 1.7 eV on Mn)", "starting_structure": "a calculated one from the Materials Project"}, "ground_state": {"method": "r²SCAN+U", "program": "dft", "energy_above_hull_meV_per_atom": 36, "magnetic_order": "antiferromagnetic"}, "notes_on_the_results": {"notes": ["Electrons: 0.31 mₑ along a, 11.5 along c and 59 along b, with a harmonic mean of 0.91. Their density-of-states mass, with all bands and valleys, is 3.80 mₑ. At the edge's own wavevector, the next band of its spin lies 0.21 eV higher. Among the states within 0.1 eV of the edge, that vertical distance falls to about 0.13 eV.", "Holes: 1.16 mₑ along a, 28.8 along b and 220 along c, with a harmonic mean of 3.32. Their density-of-states mass, with all bands and valleys, is 16.2 mₑ. At the edge's own wavevector, the next band of its spin lies 0.02 eV lower. Among the states within 0.1 eV of the edge, that vertical distance falls to zero.", "The gap of these bands, 1.68 eV, is well under HSE06's, 3.26, but HSE06 can overstate the gaps of such compounds, so either may be the nearer.", "The magnetic cell is twice as large as the crystal's primitive cell. That folds the bands, so the next band can be the same one, brought from another wavevector.", "The remaining notes are on the crystal's structure and ground state.", "The crystal's relaxation began in space group C2/m with 6 atoms in the primitive cell, and ended within 0.03 Å of the higher symmetry of space group Imma.", "Another structure of this formula, one from the Materials Project in space group Cmmm, lies 22 meV per atom below the crystal."], "on_the_method": {"known_error": "We have no test on magnets or on bands as narrow as its holes', whose masses depend strongly on the functional and the U, and whose real carriers often hop as small polarons."}}, "run_times": {"this_property": ["r²SCAN+U single point with band energies, 5 runs (12 atoms, 240 k-points, spin-polarised): from 10 s (bands at 112 k-points) to 27 s (bands at 320 k-points) on 16 vCPUs (AMD EPYC), summing to 91 s.", "BoltzTraP2, band interpolation and Boltzmann transport (12 atoms, 12 bands, 622 irreducible k-points): 15 s on 4 vCPUs (Intel Xeon).", "Together these used 25 vCPU-minutes."]}}